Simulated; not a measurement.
{"material": "Pt(111) on SrHfO₃(001) (orthorhombic perovskite structure)", "family": "metal films on oxides and halides", "design": {"metal": "Pt(111)", "substrate": "SrHfO3(001)"}, "interface": "Pt(111) on SrHfO₃(001) (orthorhombic perovskite structure)", "metal_structure": "fcc", "model": "A clean film on a clean face, at 0 K. It is strained to a common cell with at least six of its atoms to a layer, and never to a smaller one or a multiple of that, even where the two lattices match, so it usually meets the face at many different sites. The work of adhesion is the work to part them, or twice the metal's surface energy if that is less. The contact angle follows from it by the Young–Dupré equation.", "method": "r²SCAN+rVV10 with PAW at 450 eV, in the DFT code. The learned potential PET-MAD searched for the face's reconstruction and the film's placing, and DFT relaxed the lowest that it found, with the ceramic's lower half held and the film's outer layers rigid. There is no dipole correction. Each material's crystal and surface energy, and an insulator's band edges, were calculated once beforehand, and aren't among this design's timed runs.", "check_against_measurements": {"summary": "The work of adhesion was compared with published wetting, mostly read at second hand (Harding 1970, Ogino 1973, Li 1992, Gladkikh 2015, and others). Nearly all is of liquid drops, whose works were divided by 0.78, the median ratio of the liquids' measured tensions to the calculated surface energies. On 46 pairs, changes were 0.73 J/m² off, against 0.84 for predicting none, but changes of substrate alone were no better than predicting none, and Fe, Co and Ni on silica came out about 1 J/m² too low. So the least change is supported only for a change of metal. A single contact angle, fitted to all pairs, does better, at 0.60. Pairs that reacted in the laboratory were left out, though some are allowed here, such as Ti on MgO. The angle was not scored, and the height and the barrier are unchecked. Three pairs that were found later, on Y₂O₃ and BaTiO₃, were missed by 0.4 to 0.6 J/m², and leave those figures nearly as they are. Only 16 of the listed crystals were compared, so the rest are unchecked, as are films of Sb, Bi and compounds.", "properties": {"work of adhesion": {"bar": "missed, with an error in a change of 0.73 J/m² where at most 0.45 was allowed, and 73% of signs right where 80% were needed", "least_change_taken_as_resolved": "0.8 J/m²"}}, "failed": {"a work of adhesion's change between two substrates": "an error in a change of 0.68 J/m², against a bar of 0.45 and 0.60 for predicting no change"}}, "work_of_adhesion_J_per_m2": 1.44, "work_to_part_J_per_m2": 1.44, "work_to_part_before_sides_relax_J_per_m2": 1.89, "work_to_part_by_PET_MAD_J_per_m2": 1.01, "given_back_as_sides_relax_J_per_m2": {"film": 0.09, "ceramic": 0.36}, "contact_angle_degrees": 108, "metal_surface_energy_J_per_m2": 2.1, "ceramic_surface_energy_mean_of_both_faces_J_per_m2": 1.63, "first_layer_above_highest_ceramic_atom_angstrom": 1.99, "first_layer_to_nearest_ceramic_atom": {"Pt–O": {"least_angstrom": 2.05, "mean_angstrom": 2.8, "film_atoms": 14, "film_atoms_near_the_least": 4, "near_means_within_angstrom": 0.35}, "Pt–Sr": {"least_angstrom": 3.08, "mean_angstrom": 3.54, "film_atoms": 14, "film_atoms_near_the_least": 8, "near_means_within_angstrom": 0.35}, "Pt–Hf": {"least_angstrom": 2.95, "mean_angstrom": 3.56, "film_atoms": 14, "film_atoms_near_the_least": 4, "near_means_within_angstrom": 0.35}}, "in_the_top_angstrom_of_a_cell_of_the_bare_face": "4 O, 2 Sr and 2 Hf", "area_angstrom2": 94.1, "film_principal_strains": [0.0581, -0.048], "angle_as_laid_between_film_shortest_in_plane_bond_and_face_shortest_repeat_degrees": 25.1, "k_mesh": [3, 3, 1], "electron_barrier_with_HSE06_edges_eV": 3.0, "ceramic_HSE06_gap_on_its_mesh_eV": 5.88, "barrier_range_over_the_middle_atoms_eV": 0.33, "barrier_definition": "The bulk's HSE06 conduction edge, lined up on the electrostatic potential at the slab's middle atoms, less the slab's r²SCAN+rVV10 Fermi level. The range is the span of those atoms' line-ups. That span is between single sites of a thin, relaxed slab, and isn't the mean's error. In 173 test designs the innermost atoms alone moved the mean by at most about 0.25 eV.", "bulk_HSE06_and_r2SCAN_edges_seconds_on_16_CPUs": 79, "crystals": ["SrHfO₃ is indexed in Pnma, with a = 5.781 Å, b = 8.139 Å, c = 5.754 Å, as DFT relaxed it. It started from the Materials Project's entry mp-3378, which PET-MAD relaxed first."], "structure_relaxed_by_PET_MAD": {"cell_angstrom": [[5.781, 8.139, 0.0], [-5.781, 8.139, 0.0], [0.0, 0.0, 30.333]], "elements": ["O", "O", "O", "O", "O", "O", "Sr", "Sr", "Hf", "Hf", "Hf", "Hf", "Sr", "Sr", "O", "O", "O", "O", "O", "O", "O", "O", "O", "O", "O", "O", "Sr", "Sr", "Hf", "Hf", "Hf", "Hf", "Sr", "Sr", "O", "O", "O", "O", "O", "O", "O", "O", "O", "O", "O", "O", "Sr", "Sr", "Hf", "Hf", "Hf", "Hf", "Sr", "Sr", "O", "O", "O", "O", "O", "O", "O", "O", "O", "O", "O", "O", "Sr", "Sr", "Hf", "Hf", "Hf", "Hf", "Sr", "Sr", "O", "O", "O", "O", "O", "O", "Pt", "Pt", "Pt", "Pt", "Pt", "Pt", "Pt", "Pt", "Pt", "Pt", "Pt", "Pt", "Pt", "Pt", "Pt", "Pt", "Pt", "Pt", "Pt", "Pt", "Pt", "Pt", "Pt", "Pt", "Pt", "Pt", "Pt", "Pt", "Pt", "Pt", "Pt", "Pt", "Pt", "Pt", "Pt", "Pt", "Pt", "Pt", "Pt", "Pt", "Pt", "Pt", "Pt", "Pt", "Pt", "Pt", "Pt", "Pt", "Pt", "Pt", "Pt", "Pt", "Pt", "Pt", "Pt", "Pt"], "positions_angstrom": [[3.882, 8.093, 5.5], [-1.899, 8.093, 5.5], [-1.899, 12.255, 5.5], [-1.899, 4.115, 5.5], [0.201, 10.174, 6.038], [0.201, 2.034, 6.038], [2.731, 6.104, 6.349], [-3.05, 6.104, 6.349], [5.54, 8.187, 6.476], [-0.242, 8.187, 6.476], [-0.242, 4.021, 6.476], [-0.242, 12.161, 6.476], [-3.032, 10.174, 6.189], [2.749, 10.174, 6.189], [0.145, 6.104, 6.472], [0.145, 14.243, 6.472], [1.655, 3.899, 7.608], [1.655, 12.039, 7.608], [-4.126, 8.309, 7.608], [1.655, 8.309, 7.608], [-1.138, 8.389, 8.194], [4.643, 8.389, 8.194], [-1.138, 11.958, 8.194], [-1.138, 3.819, 8.194], [3.046, 6.104, 8.876], [-2.735, 6.104, 8.876], [0.161, 2.034, 9.342], [0.161, 10.174, 9.342], [-2.946, 8.123, 9.261], [2.835, 8.123, 9.261], [2.835, 4.086, 9.261], [2.835, 12.225, 9.261], [-0.151, 14.243, 9.324], [-0.151, 6.104, 9.324], [-2.991, 10.174, 9.632], [2.79, 10.174, 9.632], [1.257, 4.371, 10.546], [1.257, 12.51, 10.546], [1.257, 7.838, 10.546], [-4.524, 7.838, 10.546], [4.128, 7.893, 10.946], [-1.651, 7.882, 10.959], [-1.653, 12.454, 10.948], [-1.653, 4.324, 10.958], [-0.03, 10.167, 11.866], [-0.022, 2.043, 11.865], [2.74, 6.105, 12.15], [-3.036, 6.105, 12.183], [5.749, 8.13, 12.188], [-0.039, 8.121, 12.207], [-0.04, 4.09, 12.21], [-0.041, 12.214, 12.186], [-2.797, 10.165, 12.228], [3.002, 10.182, 12.211], [0.093, 6.108, 12.528], [0.061, 14.24, 12.489], [1.727, 3.914, 13.35], [1.724, 12.064, 13.355], [-4.064, 8.267, 13.354], [1.735, 8.308, 13.353], [-1.212, 8.293, 13.908], [4.59, 8.354, 13.858], [-1.201, 12.001, 13.87], [-1.216, 3.912, 13.898], [3.092, 6.108, 14.739], [-2.752, 6.096, 14.809], [-0.033, 2.064, 15.181], [-0.047, 10.141, 15.181], [-3.029, 8.134, 15.071], [2.839, 8.148, 15.016], [2.812, 4.067, 15.026], [2.752, 12.195, 15.059], [-0.161, 14.216, 14.977], [-0.182, 6.123, 15.055], [-2.911, 10.166, 15.07], [2.944, 10.184, 15.131], [1.062, 4.288, 15.994], [0.946, 12.29, 15.988], [1.098, 8.025, 16.011], [-4.843, 7.956, 15.969], [-1.469, 17.145, 17.962], [-1.075, 20.022, 17.988], [-3.054, 21.844, 18.036], [0.69, 15.572, 17.941], [1.438, 21.109, 17.945], [-0.626, 22.91, 18.15], [-2.584, 24.726, 17.972], [1.089, 18.331, 18.195], [1.803, 24.086, 17.934], [-0.189, 25.881, 18.225], [3.578, 19.464, 17.929], [-3.48, 18.878, 18.164], [0.253, 28.795, 17.919], [3.961, 22.42, 17.876], [-0.922, 15.584, 20.253], [-0.544, 18.49, 20.345], [-2.576, 20.279, 20.346], [-4.65, 22.036, 20.26], [2.012, 19.722, 20.35], [-0.095, 21.384, 20.336], [-2.177, 23.164, 20.356], [1.557, 16.763, 20.36], [2.368, 22.545, 20.18], [0.312, 24.287, 20.376], [-1.766, 26.09, 20.369], [2.774, 25.406, 20.314], [0.739, 27.252, 20.378], [4.495, 20.87, 20.177], [-0.422, 14.058, 22.567], [-0.009, 16.964, 22.567], [-2.074, 18.709, 22.567], [-4.139, 20.453, 22.567], [2.468, 18.127, 22.567], [0.404, 19.871, 22.567], [-1.661, 21.615, 22.567], [-3.726, 23.36, 22.567], [2.881, 21.034, 22.567], [0.816, 22.778, 22.567], [-1.248, 24.522, 22.567], [3.294, 23.941, 22.567], [1.23, 25.685, 22.567], [-0.835, 27.429, 22.567], [-1.524, 17.158, 24.833], [-1.11, 20.065, 24.833], [-3.175, 21.809, 24.833], [0.541, 15.414, 24.833], [1.367, 21.228, 24.833], [-0.698, 22.972, 24.833], [-2.762, 24.716, 24.833], [0.954, 18.321, 24.833], [1.78, 24.135, 24.833], [-0.285, 25.879, 24.833], [3.432, 19.484, 24.833], [-3.588, 18.902, 24.833], [0.128, 28.786, 24.833], [3.845, 22.391, 24.833]]}, "structure_relaxed_by_DFT": {"cell_angstrom": [[5.781, 8.139, 0.0], [-5.781, 8.139, 0.0], [0.0, 0.0, 30.333]], "elements": ["O", "O", "O", "O", "O", "O", "Sr", "Sr", "Hf", "Hf", "Hf", "Hf", "Sr", "Sr", "O", "O", "O", "O", "O", "O", "O", "O", "O", "O", "O", "O", "Sr", "Sr", "Hf", "Hf", "Hf", "Hf", "Sr", "Sr", "O", "O", "O", "O", "O", "O", "O", "O", "O", "O", "O", "O", "Sr", "Sr", "Hf", "Hf", "Hf", "Hf", "Sr", "Sr", "O", "O", "O", "O", "O", "O", "O", "O", "O", "O", "O", "O", "Sr", "Sr", "Hf", "Hf", "Hf", "Hf", "Sr", "Sr", "O", "O", "O", "O", "O", "O", "Pt", "Pt", "Pt", "Pt", "Pt", "Pt", "Pt", "Pt", "Pt", "Pt", "Pt", "Pt", "Pt", "Pt", "Pt", "Pt", "Pt", "Pt", "Pt", "Pt", "Pt", "Pt", "Pt", "Pt", "Pt", "Pt", "Pt", "Pt", "Pt", "Pt", "Pt", "Pt", "Pt", "Pt", "Pt", "Pt", "Pt", "Pt", "Pt", "Pt", "Pt", "Pt", "Pt", "Pt", "Pt", "Pt", "Pt", "Pt", "Pt", "Pt", "Pt", "Pt", "Pt", "Pt", "Pt", "Pt"], "positions_angstrom": [[3.882, 8.093, 5.5], [-1.899, 8.093, 5.5], [-1.899, 12.255, 5.5], [-1.899, 4.115, 5.5], [0.201, 10.174, 6.038], [0.201, 2.034, 6.038], [2.731, 6.104, 6.349], [-3.05, 6.104, 6.349], [5.54, 8.187, 6.476], [-0.242, 8.187, 6.476], [-0.242, 4.021, 6.476], [-0.242, 12.161, 6.476], [-3.032, 10.174, 6.189], [2.749, 10.174, 6.189], [0.145, 6.104, 6.472], [0.145, 14.243, 6.472], [1.655, 3.899, 7.608], [1.655, 12.039, 7.608], [-4.126, 8.309, 7.608], [1.655, 8.309, 7.608], [-1.138, 8.389, 8.194], [4.643, 8.389, 8.194], [-1.138, 11.958, 8.194], [-1.138, 3.819, 8.194], [3.046, 6.104, 8.876], [-2.735, 6.104, 8.876], [0.161, 2.034, 9.342], [0.161, 10.174, 9.342], [-2.946, 8.123, 9.261], [2.835, 8.123, 9.261], [2.835, 4.086, 9.261], [2.835, 12.225, 9.261], [-0.151, 14.243, 9.324], [-0.151, 6.104, 9.324], [-2.991, 10.174, 9.632], [2.79, 10.174, 9.632], [1.257, 4.371, 10.546], [1.257, 12.51, 10.546], [1.257, 7.838, 10.546], [-4.524, 7.838, 10.546], [4.123, 7.912, 10.946], [-1.654, 7.898, 10.957], [-1.656, 12.437, 10.947], [-1.656, 4.312, 10.957], [-0.002, 10.167, 11.868], [-0.0, 2.045, 11.863], [2.74, 6.104, 12.127], [-3.04, 6.103, 12.165], [5.752, 8.133, 12.175], [-0.035, 8.123, 12.189], [-0.034, 4.089, 12.197], [-0.035, 12.215, 12.174], [-2.797, 10.166, 12.211], [3.007, 10.191, 12.199], [0.069, 6.11, 12.502], [0.03, 14.241, 12.46], [1.739, 3.947, 13.327], [1.731, 12.086, 13.356], [-4.048, 8.241, 13.322], [1.744, 8.297, 13.343], [-1.193, 8.309, 13.907], [4.621, 8.381, 13.866], [-1.174, 11.981, 13.871], [-1.201, 3.901, 13.903], [3.142, 6.11, 14.704], [-2.732, 6.1, 14.795], [0.024, 2.076, 15.177], [0.047, 10.131, 15.122], [-3.016, 8.143, 15.034], [2.867, 8.144, 14.984], [2.835, 4.069, 14.989], [2.778, 12.206, 15.052], [-0.138, 14.209, 14.938], [-0.175, 6.138, 15.011], [-2.979, 10.172, 15.023], [2.892, 10.185, 15.121], [1.092, 4.338, 15.954], [0.942, 12.295, 15.945], [1.13, 7.988, 15.979], [-4.826, 7.937, 15.928], [-1.426, 17.126, 17.91], [-1.049, 19.948, 17.925], [-2.996, 21.797, 17.972], [0.738, 15.515, 17.89], [1.449, 21.104, 17.909], [-0.593, 22.901, 18.096], [-2.541, 24.735, 17.932], [1.123, 18.309, 18.135], [1.828, 24.1, 17.904], [-0.16, 25.921, 18.156], [3.588, 19.477, 17.869], [-3.456, 18.854, 18.07], [0.28, 28.79, 17.875], [3.984, 22.42, 17.867], [-0.926, 15.582, 20.191], [-0.546, 18.471, 20.259], [-2.575, 20.27, 20.258], [-4.629, 22.042, 20.167], [2.006, 19.714, 20.27], [-0.098, 21.367, 20.242], [-2.166, 23.162, 20.272], [1.569, 16.74, 20.272], [2.364, 22.549, 20.134], [0.305, 24.3, 20.28], [-1.772, 26.102, 20.282], [2.767, 25.414, 20.241], [0.739, 27.275, 20.291], [4.49, 20.878, 20.123], [-0.444, 14.054, 22.468], [-0.031, 16.961, 22.468], [-2.096, 18.705, 22.468], [-4.16, 20.45, 22.468], [2.447, 18.124, 22.468], [0.382, 19.868, 22.468], [-1.683, 21.612, 22.468], [-3.747, 23.356, 22.468], [2.86, 21.031, 22.468], [0.795, 22.775, 22.468], [-1.27, 24.519, 22.468], [3.273, 23.938, 22.468], [1.208, 25.682, 22.468], [-0.857, 27.426, 22.468], [-1.545, 17.155, 24.734], [-1.132, 20.062, 24.734], [-3.197, 21.806, 24.734], [0.52, 15.411, 24.734], [1.346, 21.225, 24.734], [-0.719, 22.969, 24.734], [-2.784, 24.713, 24.734], [0.933, 18.318, 24.734], [1.758, 24.132, 24.734], [-0.306, 25.876, 24.734], [3.41, 19.48, 24.734], [-3.61, 18.899, 24.734], [0.107, 28.783, 24.734], [3.823, 22.387, 24.734]]}, "run_times": ["search of a film's placings with PET-MAD (136 atoms): 82 s on 16 vCPUs (Intel Xeon).", "r²SCAN+rVV10 relaxation of a slab, 5 runs (56 to 136 atoms): 67 to 749 s each on 16 vCPUs (AMD EPYC).", "r²SCAN+rVV10 levels of a slab (136 atoms): 189 s on 16 vCPUs (AMD EPYC)."]}